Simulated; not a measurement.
{"formula": "Na2TeO3", "space_group": "P2_1/c", "property": "Seebeck coefficient against doping and temperature", "of": {"carriers": "electrons"}, "method": {"name": "Boltzmann equation at a constant relaxation time, on HSE06's bands with spin–orbit coupling, as our own script fitted them to its levels and r²SCAN's", "program": "The DFT code and BoltzTraP2 26.3.1", "known_error": "In our only tests with gaps over 1 eV in r²SCAN, on three oxides and TiCoSb, whose gaps reach 2.2 eV, it fell short of all 14 measured coefficients, typically by a third. Our checks add no k-points between the lines that a note describes, so a value can occasionally be off by several times what they show, above all where many bands cross near an edge, as in a supercell."}, "notes": ["Each mass is that of one parabolic band with as many electrons and the same conductivity or Seebeck coefficient.", "The values without an axis are for grains of all orientations side by side. In so low a symmetry the axes are the conductivity's principal ones, which are found anew at each doping and temperature.", "While one sign of carrier conducts, the coefficient depends on how the relaxation time changes with energy, and not on its length. The second set of values has scattering in proportion to the density of states, which in doped crystals missed measurements by more, nearly always falling short, and sometimes had the wrong sign.", "The highest power factor is sought among the dopings of 10¹⁷ to 10²¹ per cm³ that give the coefficient the carriers' own sign, and leave the Fermi level within 0.5 eV of the gap.", "Doping only moves the Fermi level in the static crystal's bands, which is crude at 10²¹ per cm³. Phonon drag and polarons are left out, and whether the crystal can be so doped or so heated isn't calculated.", "The remaining notes are on the crystal's structure and ground state.", "The gap in r²SCAN is typically 20 to 30% too narrow, by our tests."], "caution": "The crystal's structure or ground state is in some doubt; see the notes after the results.", "structure": {"cell": {"a": 4.937, "b": 10.231, "c": 6.84, "beta": 91.95}, "sites": [["Na", "4e", 0.2435, 0.2468, 0.4051], ["Na", "4e", 0.2549, 0.5866, 0.8589], ["Te", "4e", 0.2387, 0.5825, 0.3327], ["O", "4e", 0.14, 0.0954, 0.1501], ["O", "4e", 0.2511, 0.0631, 0.6645], ["O", "4e", 0.2719, 0.7164, 0.145]], "relaxed_in": "r²SCAN", "starting_structure": "a measured one from the Crystallography Open Database"}, "values": {"net_doping_per_cm3": [1e+18, 1e+19, 1e+20, 1e+21], "seebeck_coefficient_microvolt_per_K": {"300 K": [-581, -384, -194, -56], "600 K": [-667, -469, -274, -102], "900 K": [-716, -518, -322, -139]}, "seebeck_coefficient_with_scattering_by_density_of_states_microvolt_per_K": {"300 K": [-535, -338, -151, -31], "600 K": [-617, -420, -226, -70], "900 K": [-669, -471, -276, -105]}, "seebeck_coefficient_by_axis_microvolt_per_K": {"best conducting": {"300 K": [-580, -383, -195, -64], "600 K": [-676, -478, -283, -114], "900 K": [-730, -532, -335, -154]}, "second": {"300 K": [-583, -386, -197, -62], "600 K": [-673, -475, -280, -100], "900 K": [-714, -516, -319, -124]}, "third": {"300 K": [-581, -384, -189, -12], "600 K": [-638, -439, -240, -51], "900 K": [-674, -476, -278, -92]}}, "conductivity_over_relaxation_time_1e18_per_ohm_m_s": {"300 K": [0.021, 0.21, 2.1, 19], "600 K": [0.02, 0.2, 2.0, 18], "900 K": [0.019, 0.19, 1.8, 17]}, "conductivity_over_relaxation_time_by_axis_1e18_per_ohm_m_s": {"best conducting": {"300 K": [0.034, 0.34, 3.4, 33], "600 K": [0.033, 0.33, 3.3, 32], "900 K": [0.032, 0.32, 3.2, 31]}, "second": {"300 K": [0.015, 0.15, 1.5, 15], "600 K": [0.015, 0.15, 1.5, 14], "900 K": [0.014, 0.14, 1.4, 13]}, "third": {"300 K": [0.014, 0.14, 1.5, 8.4], "600 K": [0.012, 0.12, 1.2, 7.2], "900 K": [0.0094, 0.094, 0.9, 6.2]}}, "fermi_level_above_the_conduction_band_bottom_eV": {"300 K": [-0.11, -0.05, 0.02, 0.17], "600 K": [-0.27, -0.15, -0.03, 0.16], "900 K": [-0.46, -0.28, -0.1, 0.14]}, "conductivity_mass_in_electron_masses": {"300 K": [1.3, 1.3, 1.3, 1.5], "600 K": [1.4, 1.4, 1.4, 1.6], "900 K": [1.5, 1.5, 1.5, 1.7]}, "seebeck_mass_in_electron_masses": {"300 K": [2.0, 2.0, 2.0, 1.9], "600 K": [1.9, 1.9, 1.9, 1.8], "900 K": [1.9, 1.9, 1.9, 1.8]}, "highest_power_factor_over_relaxation_time_1e10_W_per_m_K2_s": {"300 K": 8.7, "600 K": 21, "900 K": 33}, "doping_at_that_power_factor_per_cm3": {"300 K": 2e+20, "600 K": 5e+20, "900 K": 7e+20}, "seebeck_coefficient_at_that_power_factor_microvolt_per_K": {"300 K": -138, "600 K": -153, "900 K": -161}, "gap_of_these_bands_eV": 4.38}, "ground_state": {"method": "r²SCAN", "program": "dft", "energy_above_hull_meV_per_atom": 0, "magnetic_order": "none"}, "notes_on_the_results": {"notes": ["The bands are r²SCAN's, corrected by a fit to HSE06's own levels at 37 k-points. Near the edges the fit misses a point that is left out of it by about 2 meV, on average.", "The bands have a gap of 4.38 eV, against a gap of 3.66 eV in r²SCAN with spin–orbit coupling.", "Within 0.3 eV of their bottom, the conduction bands have minima at the zone-boundary point k = (0.5, 0, 0) (one valley) and at the zone-boundary point k = (0.5, 0, 0) (one valley, 0.03 eV higher). Here k is in the reciprocal axes of the conventional cell. Valleys with a barrier of under 15 meV between them count as one. Where two bands cross, the interpolation can make the crossing look like a valley.", "The sums count the calculated bands' states within 1.2 eV of the band edges, with BoltzTraP2's limit on the Fermi function's argument (fd._FD_XMAX) set to 60. For the second set, our script finds the mean squared velocity at each energy in bins of 0.005 meV, on up to eight randomly shifted k-meshes.", "BoltzTraP2 interpolated the bands from 416 k-points that symmetry leaves distinct, and misses further points near the edges by about 1 meV. The crystal's lattice planes lie up to 10.2 Å apart, so each k-point near a band edge was put on a line of 12 across the zone, at right angles to those planes. As a check, the sums were repeated with lines of half as many, and with a Fourier series that is smoother from one line to the next, each time with other random shifts. That changes the given tables of Seebeck coefficients and conductivities by 2% or less, with a coefficient's size taken as at least 86 μV/K and at most 500.", "The remaining notes are on the crystal's structure and ground state.", "Learned potentials relaxed some other structures of this formula and put them higher, and DFT didn't calculate them, so one may still be lower."]}, "run_times": {"this_property": ["r²SCAN+SOC single point with band energies, 7 runs (24 atoms, 36 k-points): from 15 s (bands at 4 k-points) to 1.8 min (bands at 68 k-points) on 16 vCPUs (Intel Xeon), summing to 6.0 min.", "Gaussian-process model of a hybrid's correction to the bands, 3 runs: 1 to 2 s each on 4 vCPUs (AMD EPYC), summing to 5 s.", "HSE06+SOC single point with band energies, 4 runs (24 atoms, 12 k-points, light settings): from 97 s (bands at 6 k-points) to 3.5 min (bands at 9 k-points) on 32 vCPUs (Intel Xeon), summing to 10 min.", "r²SCAN+SOC single point with band energies, 4 runs (24 atoms, 36 k-points, bands at 65 k-points): 64 s to 1.9 min each on 16 vCPUs (Intel Xeon), summing to 6.4 min.", "BoltzTraP2, band interpolation and Boltzmann transport, 3 runs (24 atoms, 10 bands): from 11 s (416 irreducible k-points) to 13 s (238 irreducible k-points) on 4 vCPUs (AMD EPYC), summing to 36 s.", "BoltzTraP2, band interpolation and search for valleys (24 atoms, 10 bands, 162 irreducible k-points): 2 s on 4 vCPUs (AMD EPYC).", "Together these used 9.0 vCPU-hours."]}}